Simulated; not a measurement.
{"formula": "LaVN2", "space_group": "C2", "property": "relaxed structure and formation energy", "method": {"name": "r²SCAN", "program": "dft", "known_error": "On magnetic metals in our tests, it missed measured formation enthalpies by 0.08 eV per atom and volumes by 2% on average. Its competing phases and elements may have used any of our builds. Put on one zero, their energies agreed within 0.13 meV per atom in nine of ten, but about one magnetic run in fifty ended in another state."}, "notes": ["A learned potential took the relaxation's first steps, and DFT finished it. No distortion of lower symmetry was looked for, except any that an order of spins or orbitals brings, so the crystal may be unstable against one.", "The hull is built from a list of measured and predicted phases of these elements, in the same method. Most of those were relaxed by a learned potential and then loosely by DFT, which in a few left the potential's cell as it was.", "In our tests the cohesive energies of 22 transition metals missed by 0.4 eV per atom on average, and a compound carries its elements' errors in proportion.", "The states at the Fermi level are averaged over about 0.1 eV.", "A label such as La1 counts that element's sites, in the structure's order.", "The formation energy is relative to double hcp La, bcc V and N₂ molecules.", "Our list of phases has no other structure of this formula, so none was compared.", "r²SCAN can give a metal moments that are too large, or that the real one lacks, and can choose the wrong order."], "caution": "Some of these results are doubtful; see the notes after them.", "structure": {"cell": {"a": 9.565, "b": 5.703, "c": 6.626, "beta": 90.18}, "sites": [["La", "2a", 0, 0, 0], ["La", "4c", 0.1715, 0.4837, 0.6611], ["V", "2b", 0, 0.0491, 0.5], ["V", "4c", 0.1974, 0.4522, 0.1576], ["N", "4c", 0.0746, 0.2479, 0.316], ["N", "4c", 0.1505, 0.9175, 0.6384], ["N", "4c", 0.2354, 0.7462, 0.0393]], "relaxed_in": "r²SCAN", "before_relaxation": {"source": "a calculated one from the Alexandria database", "space_group": "P3_121", "cell": {"a": 5.604, "c": 6.646}, "sites": [["La", "3a", 0.3424, 0, "1/3"], ["V", "3b", 0.3968, 0, "5/6"], ["N", "6c", 0.1382, 0.676, 0.9756]]}}, "values": {"formation_energy_eV_per_atom": -1.413, "energy_above_hull_meV_per_atom": 57, "cohesive_energy_eV_per_atom": 5.96, "band_gap_eV": 0.0, "states_at_fermi_level_per_eV_per_atom": 0.24, "unenhanced_sommerfeld_coefficient_mJ_per_K2_per_mol_of_atoms": 0.55, "density_g_per_cm3": 6.01, "volume_Å3_per_atom": 15.06, "magnetic_order": "antiferromagnetic", "kind_of_order_is_decided_in_this_method": true, "net_moment_μB_per_formula_unit": 0.0, "dimensions_of_bonding": 3, "is_polar": true, "nearest_neighbours_Å": {"V–N": 1.81, "La–N": 2.49}, "neighbours": {"La1": "8 N at 2.62 to 2.91 Å, 6 V (2 at 3.09, 2 at 3.32 and 2 at 3.36 Å) and 4 La (2 at 3.86 and 2 at 3.92 Å) [2 more V at 3.80 Å]", "La2": "8 N at 2.49 to 3.24 Å, 8 V at 3.16 to 3.77 Å and 5 La at 3.86 to 3.92 Å", "V1": "4 N (2 at 1.81 and 2 at 1.86 Å) and 6 La (2 at 3.16, 2 at 3.32 and 2 at 3.34 Å)", "V2": "4 N at 1.87 to 1.99 Å and 6 La at 3.09 to 3.49 Å", "N1 and N3": "2 V at 1.81 to 1.96 Å (156 to 166° apart) and 4 La at 2.56 to 2.98 Å", "N2": "2 V at 1.86 and 1.99 Å (149° apart) and 3 La (1 at 2.49, 1 at 2.65 and 1 at 2.84 Å)"}, "shortest_distances_of_other_pairs_Å": {"V–V": 3.68}, "lowest_mixture_of_other_formulas": [{"formula": "La2VN3", "space_group": "C2/c", "share_of_atoms": 0.75, "formation_energy_eV_per_atom": -1.508, "structure_is_by_analogy": true}, {"formula": "VN", "space_group": "P-6m2", "share_of_atoms": 0.25, "formation_energy_eV_per_atom": -1.355, "structure_is_from": "the Materials Project"}], "energy_above_that_mixture_meV_per_atom": 57}, "notes_on_the_results": {"notes": ["The crystal's relaxation began in space group P3_121 with 12 atoms in the primitive cell, and didn't keep that symmetry.", "Through its 8 N, each La shares faces with 4 La and 2 V, edges with 2 La and 4 V, and corners with 8 La and 2 V. Through its 4 N, each V shares faces with 2 La, edges with 4 La, and corners with 2 La and 4 V (V–N–V 149 to 166°).", "Against the structure on which the magnetic orders were first compared, the lowest one's relaxation strains the crystal by up to 2.1% and shifts atoms by up to 0.20 Å."]}, "run_times": {"relaxation_and_ground_state": ["The learned potential PET-OMat, first guess at the structure, which DFT may not use (12 atoms): 9 s on 4 vCPUs (AMD EPYC).", "r²SCAN single point, 5 runs (12 atoms): from 13 s (4×4×4 k-mesh, spin-polarised) to 26 s (288 k-points, spin-polarised, light settings) on 4 vCPUs (AMD EPYC), summing to 94 s.", "r²SCAN single point, 12 runs (spin-polarised): from 15 s to 60 s (both of those: 24 atoms, 144 k-points, light settings) on 16 vCPUs (AMD EPYC), summing to 6.8 min.", "r²SCAN relaxation, 4 runs (spin-polarised): from 29 s (12 atoms, 288 k-points, 6 steps) to 81 s (24 atoms, 120 k-points, 9 steps) on 16 vCPUs (AMD EPYC), summing to 2.9 min.", "r²SCAN single point with band energies (24 atoms, 270 k-points, bands at 164 k-points, spin-polarised): 2.5 min on 16 vCPUs (AMD EPYC).", "Together these used 3.4 vCPU-hours."]}}